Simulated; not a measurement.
{"formula": "ZnNbF6", "space_group": "C2/m", "property": "relaxed structure and formation energy", "method": {"name": "r²SCAN", "program": "dft", "known_error": "On oxides and halides in our tests, it missed measured formation enthalpies by 0.07 eV per atom and volumes by 1% on average. Its competing phases and elements may have used any of our builds. Put on one zero, their energies agreed within 0.13 meV per atom in nine of ten, but about one magnetic run in fifty ended in another state."}, "notes": ["A learned potential took the relaxation's first steps, and DFT finished it. No distortion of lower symmetry was looked for, except any that an order of spins or orbitals brings, so the crystal may be unstable against one.", "The hull is built from a list of measured and predicted phases of these elements, in the same method. Most of those were relaxed by a learned potential and then loosely by DFT, which in a few left the potential's cell as it was.", "In our tests the cohesive energies of 22 transition metals missed by 0.4 eV per atom on average, and a compound carries its elements' errors in proportion.", "A label such as F1 counts that element's sites, in the structure's order.", "The formation energy is relative to hcp Zn, bcc Nb and F₂ molecules.", "Our list of phases has no other structure of this formula, so none was compared.", "r²SCAN can choose the wrong magnetic order, or give one to a crystal that really has none."], "caution": "Some of these results are doubtful; see the notes after them.", "structure": {"cell": {"a": 9.069, "b": 5.757, "c": 5.302, "beta": 123.26}, "sites": [["Zn", "2a", 0, 0, 0], ["Nb", "2d", 0, 0.5, 0.5], ["F", "4i", 0.2528, 0, 0.1318], ["F", "8j", 0.0538, 0.2495, 0.3091]], "relaxed_in": "r²SCAN", "before_relaxation": {"source": "a calculated one from the Open Quantum Materials Database", "space_group": "Fm-3m", "cell": {"a": 7.908}, "sites": [["Zn", "4a", 0, 0, 0], ["Nb", "4b", 0.5, 0.5, 0.5], ["F", "24e", 0.2498, 0, 0]]}}, "values": {"formation_energy_eV_per_atom": -2.993, "energy_above_hull_meV_per_atom": 24, "cohesive_energy_eV_per_atom": 4.64, "band_gap_eV": 0.76, "gap_is_direct": false, "least_direct_gap_eV": 0.81, "density_g_per_cm3": 3.91, "volume_Å3_per_atom": 14.47, "magnetic_order": "ferromagnetic", "kind_of_order_is_decided_in_this_method": false, "net_moment_μB_per_formula_unit": 1.0, "dimensions_of_bonding": 3, "is_polar": false, "nearest_neighbours_Å": {"Nb–F": 1.97, "Zn–F": 2.0}, "neighbours": {"Zn": "6 F (2 at 2.00 and 4 at 2.03 Å) [ZnF₆ octahedron]", "Nb": "6 F (4 at 1.97 and 2 at 2.01 Å) [NbF₆ octahedron, angles 86 to 94°]", "F1": "1 Zn at 2.00 Å and 1 Nb at 2.01 Å (Zn–F–Nb 143°)", "F2": "1 Nb at 1.97 Å and 1 Zn at 2.03 Å (Nb–F–Zn 156°)"}, "shortest_distances_of_other_pairs_Å": {"Zn–Nb": 3.8}, "lowest_mixture_of_other_formulas": [{"formula": "ZnNb2F12", "space_group": "P-1", "share_of_atoms": 0.562, "formation_energy_eV_per_atom": -3.214, "structure_is_by_analogy": true}, {"formula": "ZnF2", "space_group": "P4_2/mnm", "share_of_atoms": 0.263, "formation_energy_eV_per_atom": -2.591, "structure_is_from": "the Materials Project"}, {"formula": "Nb2F5", "space_group": "Im-3m", "share_of_atoms": 0.175, "formation_energy_eV_per_atom": -3.022, "structure_is_from": "the Materials Project"}], "energy_above_that_mixture_meV_per_atom": 24}, "notes_on_the_results": {"notes": ["Another state ties with parallel spins, which are shown by convention.", "The crystal's relaxation began in space group Fm-3m with 8 atoms in the primitive cell, and didn't keep that symmetry.", "Through its 6 F, Zn shares corners with 6 Nb. Through its 6 F, Nb shares corners with 6 Zn.", "The magnetic order is undecided, since the lowest states are too close to rank with confidence.", "The gap depends on the order: in r²SCAN and on the same k-points, another state, with opposed spins and no net moment, has a gap that is 0.08 eV wider.", "The band gap is indirect, from Γ to the zone-boundary point k = (1, 0, −0.5). Both edges of the gap belong to the majority spin. The least direct gap within one spin lies at Γ. Here k is in the reciprocal axes of the conventional cell.", "Without a U, the gap in r²SCAN of a compound with moments on an open d shell can be several times too narrow."]}, "run_times": {"relaxation_and_ground_state": ["The learned potential PET-MAD, first guess at the structure, which DFT may not use (8 atoms): 18 s on 4 vCPUs (AMD EPYC).", "r²SCAN single point, 8 runs (spin-polarised): from 5 s (8 atoms, 5×5×5 k-mesh, light settings) to 19 s (8 atoms, 9×9×9 k-mesh) on 4 vCPUs (AMD EPYC), summing to 78 s.", "r²SCAN relaxation (8 atoms, 7×7×7 k-mesh, spin-polarised, 4 steps): 15 s on 16 vCPUs (AMD EPYC).", "r²SCAN single point, 6 runs: from 6 s (8 atoms, 5×5×5 k-mesh, light settings) to 17 s (16 atoms, 150 k-points, spin-polarised) on 4 vCPUs (AMD EPYC), summing to 67 s.", "r²SCAN single point, 5 runs (spin-polarised): from 13 s (32 atoms, 64 k-points, light settings) to 24 s (32 atoms, 96 k-points) on 16 vCPUs, summing to 96 s.", "r²SCAN relaxation, 3 runs (spin-polarised): from 11 s (16 atoms, 72 k-points, 6 steps) to 68 s (32 atoms, 36 k-points, 15 steps) on 16 vCPUs (AMD EPYC), summing to 95 s.", "r²SCAN relaxation (8 atoms, 5×5×5 k-mesh, spin-polarised, 8 steps): 18 s on 4 vCPUs (AMD EPYC).", "r²SCAN single point with band energies, 2 runs (8 atoms, 7×7×7 k-mesh, spin-polarised): 10 s (bands at 27 k-points) and 20 s (bands at 285 k-points) on 16 vCPUs (AMD EPYC).", "Together these used 75 vCPU-minutes."]}}